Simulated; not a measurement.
{"fragment": "NO", "formula": "NO", "face": "NiAl(110)", "about": "Part of a network of reactions for the thermal atomic layer deposition of NiAl on itself. The slab was cut from the crystal at rev-vdW-DF2's lattice (a = 2.881 Å), and is 6.2 Å thick, with its lowest 50% of atoms held and Al and Ni outermost. In rev-vdW-DF2 it had the lowest surface energy of 8 endings of 5 low-index faces that aren't polar, each in its smallest cell, at chemical potentials midway between those of the film's equilibria with its two neighbouring solids. In rev-vdW-DF2's tests of this slab with Cl, CO and an adatom, a finer k-mesh than the energies' moved an energy of adsorption by up to 0.02 eV (1.2%), a wider cell (where the site was the same) by 0.01 eV (1.1%), and more held layers by 0.04 eV (2.9%), where the percentages are of those energies' mean size.", "method": "Plane-wave PAW DFT. rev-vdW-DF2 made the structures and vibrations, from starts that learned potentials proposed, and r²SCAN+rVV10, optB88-vdW and RPBE are single points on those structures. optB88-vdW is close kin to rev-vdW-DF2, so their agreement shows little, and RPBE has no dispersion, so it binds large fragments too weakly. A star marks what is adsorbed. Each fragment is alone in its cell on a clean face, where a film that grows is crowded and rough. Energies are electronic, with no zero-point energy unless they say so. The slab is Al32Ni32, with its lowest 32 atoms held, in a cell of 0.94 nm² by 20 Å, with a dipole correction. Its k-mesh is 2×2 shifted for structures and 3×3 for energies, which are extrapolated from a Gaussian smearing of 0.2 eV. Each energy had a search for lower electronic states. rev-vdW-DF2's also tested for a magnet, and the other methods have spin only where it found one. Free molecules and solids were relaxed in rev-vdW-DF2 too, in cells and meshes of their own, and each method has one cutoff for them and the slab. Atoms count as bonded within 1.22 times the sum of their covalent radii plus 0.1 Å, and hollows of different stacking aren't told apart. Wavenumbers are with the slab held still, so by the reduced mass the stretch of a bond to one of its atoms is too low, by up to about half where that atom is much the lighter.", "search": "The learned potential PET-MAD relaxed 40 starts, which were made by docking it at random sites. It then tried 16 changes to the lowest. Another learned potential relaxed 48 more starts. DFT relaxed 3 of the proposed structures.", "known_errors": ["Against 9 binding energies of H, O and small molecules on Ru, Rh and Ir, derived from measurements, the mean absolute error was 0.33 eV (29% of the mean size) in rev-vdW-DF2, 0.49 (43%) in r²SCAN+rVV10, 0.33 (29%) in optB88-vdW and 0.29 (25%) in RPBE. In rev-vdW-DF2, all of them were too strong. RPBE's error is mostly that of NH₃ and two alkanes, which it binds too weakly or not at all. In rev-vdW-DF2, 7 differences between them of over 0.2 eV (0.61 on average) were 25% off, and 100% had the right sign. So rev-vdW-DF2 missed our pass mark (0.2 eV and 25%, with differences under 50% off and 85% right in sign). Trends between faces are barely tested. No measured case had a halogen, a precursor or a large ligand, or was on Mo or a compound.", "A random 75 early fragments were searched again, about three times as hard and from another seed. In rev-vdW-DF2 that found a state over 0.1 eV lower (3% of a mean formation energy) in 6 of them, by at most 0.8 eV. The larger ones among them had had about 50 to 65 starts on PET-MAD, where later ones have 112."], "adsorption_energy_eV": {"reaction": "NO(g) → NO*", "unpaired_electrons_in_the_gas": 1, "rev-vdW-DF2": -2.03, "r²SCAN+rVV10": -2.14, "optB88-vdW": -2.07, "RPBE": -1.06, "range": "1.08 eV, 59% of their mean size (0.11 eV without RPBE)", "signs": "agree"}, "formation_energy_eV": {"reaction": "NH3(g) + H2O(g) → NO* + 2.5 H2(g)", "rev-vdW-DF2": 2.18, "r²SCAN+rVV10": 2.32, "optB88-vdW": 2.03, "RPBE": 3.04, "range": "1.01 eV, 42% of their mean size (0.29 eV without RPBE)", "signs": "agree"}, "desorption": {"about": "Whole, by detailed balance with an ideal gas, assuming that every collision sticks with no barrier, on 15 sites a nm². It may react sooner. The adsorbate's atoms vibrate harmonically on a rigid slab, with imaginary modes and those under 50 cm⁻¹ raised to that, which understates the entropy of what is loosely bound.", "°C": [200, 300, 400], "rev-vdW-DF2_zero_point_change_on_adsorbing_eV": 0.04, "free_energy_of_adsorption_at_10_Pa_eV": {"rev-vdW-DF2": [-0.81, -0.56, -0.31], "r²SCAN+rVV10": [-0.92, -0.67, -0.42], "optB88-vdW": [-0.85, -0.59, -0.35], "RPBE": [0.16, 0.42, 0.66]}, "log10_rate_constant_per_s": {"rev-vdW-DF2": [-4.4, -0.8, 1.8], "r²SCAN+rVV10": [-5.6, -1.7, 1.0], "optB88-vdW": [-4.8, -1.1, 1.5], "RPBE": [5.9, 7.8, 9.1], "range": [11.5, 9.5, 8.1], "range_without_RPBE": [1.2, 0.9, 0.8]}}, "in_rev-vdW-DF2": {"bonded": "N to 3 Al and 2 Ni; O to 1 Al", "bonds_to_the_slab_Å": {"N1–Ni(s)": [1.9, 1.9], "N1–Al(s)": [1.94, 2.34, 2.45], "O2–Al(s)": [1.86]}, "own_bonds_Å": {"N1–O2": 1.44}, "bader_charge_e": -1.86, "bader_charges_e": {"N1": -1.03, "O2": -0.83}, "work_function_eV": {"clean": 4.89, "with_it": 5.0}, "d_band_centre_of_the_bonded_atoms_when_clean_eV": -1.53, "largest_move_of_a_slab_atom_Å": 0.37, "wavenumbers_cm-1": "102 244 326 468 541 814", "structure_Å": "N1 0.00 0.00 0.45; O2 0.83 -0.58 1.46; Al(s) 0.18 -0.13 -1.99; Al(s) -1.56 1.10 0.09; Al(s) 1.89 -1.34 0.14; Ni(s) 1.16 1.39 -0.14; Ni(s) -0.92 -1.56 -0.14"}, "run_times": ["a search for a fragment's poses with the learned potential PET-MAD (66 atoms): 117 s on 16 vCPUs (AMD EPYC).", "relaxations with a learned potential, and not DFT (66 atoms): 8 s on one shared H100.", "rev-vdW-DF2 relaxation of a slab, 4 runs (64 to 66 atoms): 23 to 60 s each on 16 vCPUs (AMD EPYC).", "rev-vdW-DF2 single point on a slab, with a search for lower electronic states, 3 runs (64 to 66 atoms): 11 to 156 s each on 16 vCPUs (AMD EPYC).", "r²SCAN+rVV10 single point on a slab, with a search for lower electronic states, 2 runs (64 to 66 atoms): 55 to 87 s each on 16 vCPUs (AMD EPYC).", "optB88-vdW single point on a slab, with a search for lower electronic states, 2 runs (64 to 66 atoms): 19 to 32 s each on 16 vCPUs (AMD EPYC).", "RPBE single point on a slab, with a search for lower electronic states, 2 runs (64 to 66 atoms): 16 to 24 s each on 16 vCPUs (AMD EPYC).", "rev-vdW-DF2 force constants of an adsorbate by finite differences in the DFT code (66 atoms): 130 s on 16 vCPUs (AMD EPYC)."]}